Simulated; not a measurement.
{"formula": "Ta4AlC3", "space_group": "P6_3/mmc", "property": "the optical frequencies, with the atoms that move in each", "method": {"name": "lattice dynamics at Γ, starting from the crystal as relaxed in revPBE", "program": "our DFT code", "run_in": "revPBE", "as_run": ["Our DFT code calculated the vibrations at Γ by perturbation theory in revPBE, for the relaxed crystal."], "in_general": "The harmonic frequencies at the zone centre of the primitive cell are calculated in the ground state's own method and magnetic order, for a metal or an insulator. They leave out the longitudinal shift, anharmonicity and the rest of the zone, so they can't show that a crystal is stable. Against 15 or more crystals' measurements, r²SCAN's and HSE06's highest frequency was typically 2 or 3% off, more if soft. Our DFT code gives the force constants, or VASP the forces on displaced atoms, from which our own scripts take them. The scripts impose the crystal's symmetry and the acoustic sum rule, and find the modes.", "caveats": ["Two forms have this group. This is α, of the Ti₄AlN₃ type, and β is calculated apart."]}, "notes": ["Our DFT code calculated the vibrations at Γ by perturbation theory in revPBE, for the relaxed crystal."], "structure": {"cell": {"a": 3.148, "c": 24.337}, "sites": [["Ta", "4e", 0, 0, 0.1571], ["Ta", "4f", "1/3", "2/3", 0.0552], ["Al", "2c", "1/3", "2/3", 0.25], ["C", "2a", 0, 0, 0], ["C", "4f", "1/3", "2/3", 0.6079]], "relaxed_in": "revPBE", "starting_structure": "a measured one from the Crystallography Open Database"}, "values": {"lowest_optical_vibration_at_Γ_in_cm⁻¹": 39, "highest_vibration_at_Γ_without_the_longitudinal_shift_in_cm⁻¹": 663}, "notes_on_the_results": {"notes": ["Optical vibrations at Γ in cm⁻¹, each with the element that has the largest share of its kinetic energy: 39 (×2, 95% Ta), 58 (95% Ta), 63 (×2, 91% Ta), 79 (×2, 97% Ta), 98 (91% Ta), 114 (×2, 93% Ta), 120 (×2, 96% Ta), 122 (×2, 99% Ta), 125 (×2, 100% Ta), 126 (98% Ta), 172 (×2, 90% Al), 172 (×2, 90% Al), 172 (95% Ta), 184 (100% Ta), 201 (98% Ta), 207 (100% Ta), 324 (92% Al), 326 (91% Al), 537 (×2, 97% C), 537 (×2, 97% C), 589 (95% C), 589 (95% C), 632 (×2, 98% C), 633 (98% C), 633 (98% C), 633 (×2, 97% C), 634 (×2, 98% C), 636 (×2, 97% C), 661 (100% C), 663 (100% C).", "Each element's frequency in cm⁻¹, if one of its atoms moved in every primitive cell, all in step, with the other atoms held, as a root mean square over sites and directions: Ta 145, Al 227 and C 604. That leaves out the forces between an atom and its own copies, the nearest 3.1 Å away, so an atom that moved alone could be far faster. The root mean square of all the frequencies at Γ, with the three acoustic ones as zero, is 392 cm⁻¹."]}, "run_times": {"this_calculation": ["Our DFT code, revPBE DFPT Γ-point phonons with their ground state (16 atoms, 512 k-points): 2.4 min on 16 vCPUs (AMD EPYC)."]}}